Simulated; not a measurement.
{"formula": "LaY5Mg4", "space_group": "P4/mmm", "property": "relaxed structure and formation energy", "method": {"name": "r²SCAN", "program": "dft", "known_error": "On alloys and other crystals with few anions or none in our tests, it missed measured formation enthalpies by 0.05 eV per atom and volumes by 1.5% on average. Its competing phases and elements may have used any of our builds. Put on one zero, their energies agreed within 0.13 meV per atom in nine of ten, but about one magnetic run in fifty ended in another state."}, "notes": ["A learned potential took the relaxation's first steps, and DFT finished it. No distortion of lower symmetry was looked for, except any that an order of spins or orbitals brings, so the crystal may be unstable against one.", "The hull is built from a list of measured and predicted phases of these elements, in the same method. Most of those were relaxed by a learned potential and then loosely by DFT, which in a few left the potential's cell as it was.", "In our tests the cohesive energies of 22 transition metals missed by 0.4 eV per atom on average, and a compound carries its elements' errors in proportion.", "The states at the Fermi level are averaged over about 0.1 eV.", "A label such as Y1 counts that element's sites, in the structure's order.", "The formation energy is relative to double hcp La, hcp Y (ferromagnetic in r²SCAN, unlike the real metal; the moments lower that metal by about 40 meV per Y atom) and hcp Mg.", "Our list of phases has no other structure of this formula, so none was compared."], "caution": "Some of these results are doubtful; see the notes after them.", "values": {"formation_energy_eV_per_atom": -0.075, "energy_above_hull_meV_per_atom": 18, "cohesive_energy_eV_per_atom": 3.21, "band_gap_eV": 0.0, "states_at_fermi_level_per_eV_per_atom": 1.13, "unenhanced_sommerfeld_coefficient_mJ_per_K2_per_mol_of_atoms": 2.66, "density_g_per_cm3": 3.85, "volume_Å3_per_atom": 29.37, "magnetic_order": "ferrimagnetic", "kind_of_order_is_decided_in_this_method": false, "net_moment_μB_per_formula_unit": 0.54, "dimensions_of_bonding": 3, "is_polar": false, "nearest_neighbours_Å": {"Y–Mg": 3.3, "La–Y": 3.68}, "neighbours": {"La": "8 Y at 3.68 Å and 4 La at 3.78 Å [cuboctahedron]", "Y1": "8 Mg at 3.31 Å and 6 Y (4 at 3.78 and 2 at 3.88 Å)", "Y2": "4 Mg at 3.30 Å, 4 La at 3.68 Å and 5 Y (4 at 3.78 and 1 at 3.85 Å)", "Y3": "8 Mg at 3.30 Å and 6 Y (4 at 3.78, 1 at 3.85 and 1 at 3.88 Å)", "Mg1": "8 Y at 3.30 Å", "Mg2": "8 Y (4 at 3.30 and 4 at 3.31 Å)"}, "shortest_distances_of_other_pairs_Å": {"Mg–Mg": 3.78}, "lowest_mixture_of_other_formulas": [{"formula": "YMg", "space_group": "Pm-3m", "share_of_atoms": 0.6, "formation_energy_eV_per_atom": -0.112, "structure_is_from": "the Materials Project"}, {"formula": "LaMg", "space_group": "Pm-3m", "share_of_atoms": 0.2, "formation_energy_eV_per_atom": -0.125, "structure_is_from": "the Materials Project"}, {"formula": "Y", "share_of_atoms": 0.2}], "energy_above_that_mixture_meV_per_atom": 18}, "structure": {"cell": {"a": 3.785, "c": 20.504}, "sites": [["La", "1a", 0, 0, 0], ["Y", "1d", 0.5, 0.5, 0.5], ["Y", "2h", 0.5, 0.5, 0.1229], ["Y", "2h", 0.5, 0.5, 0.3109], ["Mg", "2g", 0, 0, 0.2171], ["Mg", "2g", 0, 0, 0.4051]], "relaxed_in": "r²SCAN", "before_relaxation": {"source": "a calculated one from the Alexandria database", "space_group": "P4/mmm", "cell": {"a": 3.776, "c": 20.382}, "sites": [["La", "1a", 0, 0, 0], ["Y", "1d", 0.5, 0.5, 0.5], ["Y", "2h", 0.5, 0.5, 0.1239], ["Y", "2h", 0.5, 0.5, 0.312], ["Mg", "2g", 0, 0, 0.2184], ["Mg", "2g", 0, 0, 0.4057]]}}, "notes_on_the_results": {"notes": ["The relaxed crystal is itself among the listed phases, one from Alexandria.", "The magnetic order is undecided, since the lowest states are too close to rank with confidence. DFT often gives a metal weak moments that the real one lacks, so this one's may not be real."]}, "run_times": {"relaxation_and_ground_state": ["The learned potential PET-MAD, first guess at the structure, which DFT may not use (10 atoms): 16 s on 4 vCPUs (AMD EPYC).", "r²SCAN single point, 7 runs (10 atoms): from 15 s (144 k-points, light settings) to 68 s (36 k-points, spin-polarised) on 4 vCPUs (AMD EPYC), summing to 4.8 min.", "r²SCAN single point, 5 runs (spin-polarised): from 18 s (20 atoms, 72 k-points, light settings) to 67 s (20 atoms, 98 k-points, light settings) on 16 vCPUs (AMD EPYC), summing to 2.8 min.", "r²SCAN relaxation (10 atoms, 128 k-points, spin-polarised, 4 steps): 25 s on 16 vCPUs (AMD EPYC).", "r²SCAN single point with band energies (10 atoms, 324 k-points, bands at 96 k-points, spin-polarised): 41 s on 16 vCPUs (AMD EPYC).", "Together these used 83 vCPU-minutes."]}}